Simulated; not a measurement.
{"formula": "YAg2Al2", "space_group": "I4/mmm", "property": "optical response and colour of a metal", "method": {"name": "r²SCAN", "program": "dft", "known_error": "In our tests on 21 metals, its reflectance near 633 nm missed the measured one by 4 percentage points in the median, but by 19 to 28 in copper, TiN and AuAl₂, and in an earlier test by 38 in VN."}, "notes": ["The spectrum is that of independent particles, without local fields or spin–orbit coupling. The free electrons' damping isn't calculated, but taken as 0.1 eV. The transitions between bands are smeared by 0.1 eV, and their lifetimes, which would smooth peaks and dips, are left out.", "A reflectance is a flat surface's at normal incidence, and the colour is that of its mirror reflection in daylight. They and ε are means over polarisations. The film is free-standing and has that mean ε, and the sunlight is AM1.5G. The sphere is far smaller than the wavelength, and a value for a range is a mean over photon energy. The dip is the lowest clear local minimum from 390 to 750 nm, and its place is only rough.", "r²SCAN puts the filled d bands of Ag too high, so any transitions from them begin too low, in a true metal by some tenths of an eV.", "The lowest plasmon is taken as the first energy at which ε₁ rises through zero with an ε₂ under 2, or under 5 if that zero is sharp. The strongest peak of energy loss can lie far higher. Over 8 eV ε₁ often grazes zero, so the plasmon can be many eV wide, and another zero could have counted. Its energy hasn't been tested against measurement."], "values": {"unscreened_plasma_energy_of_free_electrons_eV": 6.22, "least_unscreened_plasma_energy_over_polarisations_eV": 5.48, "polarisation_of_plasmon_and_onset": "across c", "lowest_plasmon_eV": 12.33, "interband_onset_eV": null, "reflectance_percent": {"450 nm": 48, "550 nm": 47, "633 nm": 51, "650 nm": 55}, "permittivity_at_633_nm": {"ε1": -3.5, "ε2": 9.8}, "dip_in_reflectance": {"wavelength_nm": 580, "reflectance_percent": 46}, "interband_ε2": {"0.5 eV": 29, "0.75 eV": 24, "1 eV": 28, "1.25 eV": 16, "1.5 eV": 14, "2 eV": 9.5, "3 eV": 14, "5 eV": 5.5}, "plasmonic_quality_−ε1/ε2_at_633_nm": 0.36, "colour_CIELAB": {"L*": 74, "a*": 2, "b*": -1, "C*": 2}, "sunlight_absorbed_by_an_opaque_piece_percent": 36, "daylight_through_a_10_nm_film_percent": 34, "width_of_hyperbolic_range_eV": 0.0, "absorption_of_a_small_sphere_in_water_um2_per_um3": {"400 to 700 nm": 20, "700 to 1350 nm": 5.8}, "mean_interband_ε2_from_800_to_2500_nm": 22}, "structure": {"cell": {"a": 4.181, "c": 11.433}, "sites": [["Y", "2a", 0, 0, 0], ["Ag", "4e", 0, 0, 0.3838], ["Al", "4d", 0, 0.5, 0.25]], "relaxed_in": "r²SCAN", "starting_structure": "a calculated one from the Open Quantum Materials Database"}, "ground_state": {"method": "r²SCAN", "program": "dft", "energy_above_hull_meV_per_atom": 85, "magnetic_order": "none"}, "notes_on_the_results": {"notes": ["The free electrons' plasma energy is 6.22 eV (6.6 across c and 5.5 along c). The plasmon is given for light polarised across c, where the crystal conducts best. That polarisation's ε₁ first rises through zero at 2.85 eV, but with an ε₂ of 13 that is too damped to count as a plasmon. The lowest zero that is sharp, or has little loss, is the plasmon at 12.33 eV.", "Up to 8 eV, the mean ε₂ of the transitions between bands has a local peak of 15 at 3.1 eV. For light polarised across c, the ε₂ of the transitions between bands is already over 1 at 0.3 eV, the lowest energy that is looked at, so no onset is given. A clear window, in which it stays under 1 just above the plasmon, is looked for only where the plasmon lies under 5 eV.", "At 633 nm, by axis, ε is −4.9 + 9.8i across c and −0.77 + 9.9i along c. Depending on the polarisation, it reflects 55% across c and 44% along c, a contrast of 11 points.", "The absorption of a small sphere of it in water has no strong, clear peak between 0.5 and 5 eV, but rises to 96 μm² per μm³ by 5 eV. The sphere's plasmon needs ε₁ near −3.5 and a small ε₂.", "From 1.98 eV to 2.41 eV, ε₁ is negative for one polarisation and positive for another, and that is the widest of several such stretches. But to count as hyperbolic it has to be larger in size than ε₂ in both, and no such range is 0.05 eV wide. Within that stretch it comes nearest at 2.10 eV, where ε is −2.3 + 10i across c and 3.0 + 13i along c."]}, "run_times": {"this_property": ["r²SCAN single point with independent-particle optics (5 atoms, 576 k-points, 64 bands, k·p interpolation between the k-points): 36 s on 4 vCPUs (Intel Xeon)."]}}